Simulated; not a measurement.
{"formula": "InAlO3", "space_group": "Pnma", "property": "refractive index and optical absorption", "method": {"name": "r²SCAN by independent particles, moved to HSE06's gap, without excitons, local fields, phonons or spin–orbit coupling", "program": "dft", "known_error": "In our tests on 54 crystals with direct gaps over 1.2 eV, it missed the refractive index measured below the gap by 3% on average, while Abbe numbers were about a quarter too high, and absorption near the edge was often only half the measured."}, "notes": ["The remaining notes are on the crystal's structure and ground state.", "The gap in r²SCAN is typically 20 to 30% too narrow, by our tests."], "caution": "The crystal's structure or ground state is in some doubt; see the notes after the results.", "structure": {"cell": {"a": 5.243, "b": 7.387, "c": 5.054}, "sites": [["In", "4c", 0.0562, 0.25, 0.4817], ["Al", "4a", 0, 0, 0], ["O", "4c", 0.4557, 0.25, 0.6113], ["O", "8d", 0.2006, 0.5587, 0.6973]], "relaxed_in": "r²SCAN", "starting_structure": "a calculated one from the Open Quantum Materials Database"}, "values": {"refractive_index_at_long_wavelengths": 1.93, "electronic_permittivity": 3.72, "refractive_index_at_589_nm": 1.96, "refractive_index_at_589_nm_by_polarisation": {"along a": 1.96, "along b": 1.95, "along c": 1.97}, "birefringence_at_long_wavelengths": 0.021, "birefringence_at_589_nm": 0.021, "abbe_number": 40, "onset_of_direct_absorption_at_1_per_μm_eV": 4.31, "onset_above_band_gap_eV": 0.17, "onset_of_direct_absorption_at_10_per_μm_eV": 4.98, "direct_absorption_at_589_nm_per_μm": 0, "efficiency_of_an_ideal_solar_cell_0.5_μm_thick_by_direct_absorption_percent": 0.0}, "ground_state": {"method": "r²SCAN", "program": "dft", "energy_above_hull_meV_per_atom": 47, "magnetic_order": "none"}, "notes_on_the_results": {"notes": ["Every transition is moved up by 0.93 eV, which makes the least direct gap 4.14 eV, as in HSE06. That is also its band gap.", "The transition across r²SCAN's least direct gap, at Γ, is forbidden or nearly so: its Kane energy 2|p|²/m is under 0.01 eV. The first transition at that point whose mean Kane energy is 1 eV or more lies 0.13 eV higher.", "Some polarisation reaches 1 per μm at 4.26 eV, and at 4.52 eV all of them do, a spread of 0.26 eV. By axis, it is first reached at 4.52 eV along a, 4.26 eV along b and 4.52 eV along c.", "Up to 11 eV, the mean ε₂, smoothed, has peaks of 2.8 at 7.8 eV, 2.2 at 8.8 eV and 5.0 at 10.8 eV.", "The onsets share the error of HSE06's gap. In our tests on crystals other than halides to which it gave 4 to 6 eV, HSE06 missed 14 measured band gaps by 0.4 eV on average, nearly always too narrow, and 28 edges of absorption by as much, either way.", "The remaining notes are on the crystal's structure and ground state.", "Another structure of this formula, one from the Materials Project in space group P6_3/mmc, lies 15 meV per atom below the crystal."]}, "run_times": {"this_property": ["HSE06 single point with band energies (20 atoms, 36 k-points, bands at 7 k-points): 21 s on 16 vCPUs (AMD EPYC).", "r²SCAN single point with independent-particle optics, 2 runs (20 atoms, 90 k-points): 12 s (1 k-point for the optics, 29 empty bands) and 4.1 min (49 empty bands) on 4 vCPUs (AMD EPYC).", "Together these used 23 vCPU-minutes."]}}